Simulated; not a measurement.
{"formula": "Ti2Ni2GaSb", "space_group": "I-42d", "property": "point defect", "of": {"defect": "N on Sb's site"}, "method": {"name": "DD-RSH-CAM supercell at one k-point, with the atoms held where r²SCAN left them after a search in PBEsol, and corrected for its size", "program": "VASP 6.6.1, with our DFT code for the band gap and the permittivities, and pydefect 0.10.1 for the correction"}, "notes": ["Charges from +2 to −4 were calculated, in a supercell of 60 atoms whose images lie 10.8 Å apart. There, at one mean-value k-point, away from Γ, VASP relaxed 30 defect structures with PBEsol, and then, with r²SCAN, the best at each charge that the defect held. A relaxation stops, often at its first step in the second functional, once it is predicted to gain under 4 meV more in the first or 8 meV in the second, and that gain is counted. One that runs out of steps may have up to 50 meV left. The size correction (after Kumagai and Oba) uses a static permittivity of 28 to 29 by axis.", "An electron that might trap itself beside it wasn't sought.", "The remaining notes are on the crystal's structure and ground state.", "In an intermetallic compound, boride, carbide or silicide of a transition metal, the gap in r²SCAN can be too wide as well as too narrow."], "caution": "Some of these results are doubtful; see the notes after them.", "structure": {"cell": {"a": 5.783, "c": 11.537}, "sites": [["Ti", "8c", 0, 0, 0.2422], ["Ni", "8d", 0.2453, 0.25, 0.125], ["Ga", "4a", 0, 0, 0], ["Sb", "4b", 0, 0, 0.5]], "relaxed_in": "r²SCAN", "starting_structure": "a calculated one from the Open Quantum Materials Database"}, "values": {"stable_charges": null, "transition_levels": null}, "ground_state": {"method": "r²SCAN", "program": "our DFT code", "energy_above_hull_meV_per_atom": 0, "magnetic_order": "none"}, "notes_on_the_results": {"notes": ["VASP then ran DD-RSH-CAM on five of the defect's structures and on the perfect cell, with the atoms held. Those are the states that were stable in r²SCAN or might become so, and the hybrid hasn't tested any other charge. The valence-band top is the perfect cell's highest level, moved by r²SCAN's step from its k-point to the true top, and the gap of 0.3 eV is DD-RSH-CAM's by our DFT code. These values leave out spin–orbit coupling, which hardly changes the ground state's gap. DD-RSH-CAM's share of exact exchange falls from 100% at short range to 5% at long range, which is the inverse of the crystal's electronic permittivity, and is half way between at 0.3 Å. Where a band edge is made of d levels whose shell isn't full, DD-RSH-CAM's gap can be far too wide: by 1 to 3 eV in the monoxides from MnO to NiO (Liu et al., 2020, J. Phys.: Condens. Matter 32, 015502). In our tests it is 0.7 eV too wide in TiO₂, whose shell is empty, and in LiCoO₂, whose cobalt has no moment, it is 6.5 eV where HSE06 gives 4.2.", "Its levels in DD-RSH-CAM aren't settled, since not every run finished soundly.", "Counting from the valence-band top, the study from r²SCAN's energies, in HSE06's gap of 0.7 eV, has (0/−1) at 0.51 eV. That puts (0/−1) 0.20 eV below HSE06's conduction-band bottom.", "These further numbers aren't settled. By DD-RSH-CAM's own states, at +2, 0 and −4, the charge is 0 throughout the gap."], "on_the_method": {"known_error": "This sort of defect wasn't checked systematically, but donors' levels deeper than 0.1 eV were 0.4 eV from measured ones on average, and anion vacancies' 0.2 eV."}}, "run_times": {"this_property": ["Our DFT code, r²SCAN DFPT permittivity and Born charges with their ground state (12 atoms, 200 k-points, further k-points of its own for the field's response): 21 s on 16 vCPUs (AMD EPYC).", "Our DFT code, RPA@r²SCAN dielectric matrix at one q-point with its ground state (12 atoms, 4 k-points, 805 empty bands, 150 eV screening cutoff): 14 s on 16 vCPUs (AMD EPYC).", "Our DFT code, DD-RSH-CAM single point (12 atoms, 75 k-points): 71 s on 16 vCPUs (Intel Xeon).", "Our DFT code, DD-RSH-CAM's screened stand-in single point with band energies (12 atoms, 75 k-points, bands at 2 k-points): 82 s on 16 vCPUs (AMD EPYC).", "Our DFT code, r²SCAN single point (12 atoms, 75 k-points): 10 s on 4 vCPUs (AMD EPYC).", "Our DFT code, HSE06 single point with band energies (12 atoms, 75 k-points, bands at 2 k-points): 1.9 min on 16 vCPUs (AMD EPYC).", "Our DFT code, r²SCAN single point with band energies (12 atoms, 5×5×5 k-mesh, bands at 4 k-points): 13 s on 4 vCPUs (AMD EPYC).", "Our DFT code, r²SCAN DFPT Γ-point phonons, permittivity and Born charges with their ground state (12 atoms, 200 k-points, further k-points of its own for the field's response): 89 s on 16 vCPUs (AMD EPYC).", "pydefect, finite-size charge corrections, 36 runs: 2 to 3 s each on 4 vCPUs, summing to 81 s.", "Its runs, timed or not, include those on the perfect crystal, and the semilocal search for the defect's structures."]}}